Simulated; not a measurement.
{"formula": "Ca2Ni4Sb3As", "space_group": "P-4m2", "property": "plasma frequency and Fermi velocity", "method": {"name": "r²SCAN", "program": "The DFT code and BoltzTraP2 26.3.1", "known_error": "In our tests on 28 metals, its plasma frequencies missed the measured ones by 13% in the median and were mostly too high, most of all in the magnets Fe and FeSn, at 1.7 and 2.6 times the measured."}, "notes": ["BoltzTraP2 interpolated the bands from 660 irreducible k-points. The sums over the Fermi surface are at 300 K, without spin–orbit coupling. The plasma frequency is Drude's, unscreened. All electrons are taken to have one mean free path λ, which isn't calculated. Correlations that make electrons heavier are left out."], "structure": {"cell": {"a": 4.342, "c": 10.015}, "sites": [["Ca", "2g", 0, 0.5, 0.2494], ["Ni", "1a", 0, 0, 0], ["Ni", "1b", 0.5, 0.5, 0], ["Ni", "2g", 0, 0.5, 0.6181], ["Sb", "1c", 0.5, 0.5, 0.5], ["Sb", "2g", 0, 0.5, 0.868], ["As", "1d", 0, 0, 0.5]], "relaxed_in": "r²SCAN", "starting_structure": "a calculated one from the Alexandria database"}, "values": {"plasma_frequency_eV": 3.73, "rms_fermi_velocity_1e5_m_per_s": 4.43, "resistivity_times_mean_free_path_1e-16_ohm_m2": 17.2, "lowest_plasma_frequency_eV": 2.86, "highest_plasma_frequency_eV": 4.1, "resistivity_times_mean_free_path_along_best_axis_1e-16_ohm_m2": 14.5, "resistivity_times_mean_free_path_along_worst_axis_1e-16_ohm_m2": 27.5}, "ground_state": {"method": "r²SCAN", "program": "dft", "energy_above_hull_meV_per_atom": 35, "magnetic_order": "none"}, "notes_on_the_results": {"notes": ["The plasma frequency is 4.10 eV in the ab plane and 2.86 along c, with a root mean square of 3.73. On their own k-mesh, these sums have 0.51 states per eV and atom at the Fermi level.", "The resistivity times λ is 14.5 × 10⁻¹⁶ Ω m² in the ab plane and 27.5 along c, with a harmonic mean of 17.2."]}, "run_times": {"this_property": ["r²SCAN single point with band energies (10 atoms, 256 k-points, bands at 50 k-points): 44 s on 4 vCPUs (Intel Xeon).", "r²SCAN single point with band energies, 6 runs (10 atoms, 256 k-points): from 17 s (bands at 126 k-points) to 39 s (bands at 320 k-points) on 16 vCPUs (AMD EPYC), summing to 2.8 min.", "BoltzTraP2, band interpolation and Boltzmann transport, 4 runs (10 atoms, 6 bands): from 4 s (50 irreducible k-points) to 9 s (660 irreducible k-points) on 4 vCPUs (AMD EPYC), summing to 25 s.", "Together these used 49 vCPU-minutes."]}}